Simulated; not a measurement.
{"formula": "V3Mo2Cr2", "space_group": "C2/m", "property": "Bader charges", "method": {"name": "r²SCAN, with Bader's analysis of the density", "program": "our DFT code", "known_error": "In our tests on over 100 crystals, our DFT code's and VASP's mean charges of an element differed by 0.01 e in the median, and by about 0.3 e at most, in perchlorates, where our DFT code's match a calculation with all the electrons."}, "notes": ["Sites are numbered by element in the order of the structure's list, and are given only where an element's atoms differ by 0.05 e or more.", "A Bader charge is not an oxidation state: in a salt it's usually smaller, and in an alloy it also counts how the atoms share the space.", "Our own script averages the atoms' charges, and gives any maximum of the density on a bond between two like atoms of a non-metal or metalloid to those atoms.", "Electrons between the atoms, as in an electride, count as an atom's unless the density has a maximum there.", "The remaining notes are on the crystal's structure and ground state.", "r²SCAN puts the magnetic metals Cr, Fe and Co too low in energy beside many of their compounds, so one that has been made can seem unstable, most of all where that element is among its competing phases.", "r²SCAN can give a metal moments that are too large, or that the real one lacks, and can choose the wrong order."], "structure": {"cell": {"a": 9.486, "b": 3.004, "c": 6.746, "beta": 98.13}, "sites": [["V", "2a", 0, 0, 0], ["V", "4i", 0.1434, 0, 0.4264], ["Mo", "4i", 0.4274, 0, 0.2824], ["Cr", "4i", 0.2841, 0, 0.8581]], "relaxed_in": "r²SCAN", "starting_structure": "a calculated one from the Alexandria database"}, "values": {"mean_charges_e": {"V": 0.53, "Mo": -0.7, "Cr": -0.1}, "charges_of_unlike_sites_e": {"V1": 0.57, "V2": 0.51}, "mean_basin_volumes_Å3": {"V": 11.2, "Mo": 17.6, "Cr": 13.1}}, "ground_state": {"method": "r²SCAN", "program": "our DFT code", "energy_above_hull_meV_per_atom": 76, "magnetic_order": "antiferromagnetic"}, "run_times": {"this_property": ["Our DFT code, r²SCAN single point with Bader charges (14 atoms, 480 k-points, spin-polarised): 53 s on 16 vCPUs (AMD EPYC)."]}}